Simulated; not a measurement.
{"material": "amorphous Fe₆₆Si₂₀B₁₄", "nominal_atomic_percent": {"B": 14.0, "Fe": 66.0, "Si": 20.0}, "how_its_cells_were_made": "The learned potential PET-OMat-S 1.0 cooled 4 melts of about 100 atoms (starting temperature 2400 to 2600 K) at 65 to 71 K/ps, with its pressure corrected to DFT's, to 45% of their starting temperature, and then to 300 K in a few ps. VASP, in r²SCAN at one k-point, with collinear spin from a ferromagnetic start, then relaxed each glass's atoms and volume at 0 K. So fast a quench leaves more disorder than a real glass has, and the composition may really crystallise or unmix.", "cell": "Number 1 of 4. One cell's values scatter about the glass's.", "atoms_in_the_cell": {"B": 14, "Fe": 66, "Si": 20}, "structure": {"method": "A learned potential's quench, relaxed in r²SCAN by VASP.", "cubic_cell_side_angstrom": 10.301, "positions_angstrom": {"B": [[4.15, 6.71, 1.6], [0.98, 4.97, 5.05], [3.85, 2.27, 6.3], [0.22, 0.86, 5.56], [8.04, 1.89, 2.03], [4.55, 0.97, 3.53], [4.76, 0.44, 0.48], [0.46, 2.55, 5.43], [9.92, 8.19, 5.68], [7.36, 0.43, 6.73], [5.95, 0.62, 7.68], [0.79, 4.5, 1.61], [5.24, 0.15, 2.15], [2.0, 10.01, 8.27]], "Fe": [[10.24, 9.64, 4.34], [2.11, 5.62, 6.69], [4.41, 4.4, 6.38], [6.94, 0.45, 0.83], [6.29, 6.05, 6.58], [8.74, 7.01, 1.75], [1.35, 7.23, 4.87], [7.15, 8.17, 0.4], [5.51, 1.86, 9.38], [1.06, 2.45, 1.23], [9.24, 9.91, 6.72], [2.4, 5.73, 2.16], [8.4, 3.17, 8.61], [9.04, 2.02, 6.55], [9.24, 1.78, 3.84], [7.61, 9.81, 4.89], [3.29, 9.63, 9.81], [8.77, 7.76, 4.01], [4.86, 8.64, 1.15], [7.76, 5.62, 3.82], [2.84, 1.06, 4.86], [9.58, 5.98, 5.72], [2.26, 9.25, 3.82], [1.05, 8.55, 9.39], [5.85, 9.66, 9.24], [3.1, 1.84, 10.28], [8.88, 10.17, 2.44], [3.05, 6.94, 10.19], [3.07, 5.09, 4.31], [2.15, 4.39, 10.22], [4.15, 6.96, 5.9], [8.05, 7.7, 6.54], [9.79, 4.5, 10.1], [9.15, 3.79, 2.1], [5.46, 6.14, 0.13], [6.08, 6.91, 2.56], [6.98, 3.44, 3.21], [3.28, 3.18, 8.19], [7.12, 3.05, 0.45], [3.82, 0.63, 7.72], [9.15, 6.98, 9.61], [7.82, 0.92, 8.75], [9.45, 9.33, 0.27], [4.86, 9.2, 3.88], [2.49, 8.31, 1.67], [3.15, 0.49, 2.06], [1.47, 1.55, 7.17], [4.66, 2.89, 4.28], [1.28, 9.48, 6.38], [5.27, 0.79, 5.63], [6.24, 4.5, 8.54], [0.64, 6.56, 0.82], [2.6, 7.88, 7.67], [6.65, 1.02, 3.3], [9.33, 1.6, 0.37], [2.27, 3.39, 5.75], [0.17, 4.07, 7.17], [5.81, 8.87, 6.75], [0.07, 5.75, 3.24], [3.92, 5.6, 8.39], [7.57, 4.07, 6.24], [4.98, 4.77, 2.21], [5.07, 2.22, 1.7], [0.06, 7.38, 7.46], [6.78, 7.04, 8.64], [1.11, 3.44, 3.53]], "Si": [[8.49, 5.53, 7.87], [3.57, 9.28, 5.89], [0.79, 2.67, 9.16], [5.77, 2.65, 7.18], [6.92, 9.01, 2.62], [9.27, 3.96, 4.6], [0.29, 8.31, 2.44], [5.56, 5.16, 4.5], [4.59, 3.9, 10.22], [3.66, 7.22, 3.54], [10.2, 0.4, 8.66], [7.2, 2.05, 5.2], [1.08, 1.05, 3.18], [1.27, 6.07, 8.87], [6.42, 7.59, 4.8], [1.24, 0.09, 0.71], [3.02, 3.39, 2.13], [4.64, 7.83, 8.77], [7.34, 5.24, 1.32], [8.16, 8.93, 8.57]]}}, "density": {"method": "The volume that VASP's r²SCAN gave after the learned potential's quench.", "known_error": "Against 31 measured amorphous metals it was 3% high on average, and its root-mean-square error in a change was 9%.", "g_per_cm3": 6.68}}